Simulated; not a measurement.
{"formula": "C19H11NO3", "space_group": "P-1", "property": "Bader charges", "method": {"name": "r²SCAN+rVV10, with Bader's analysis of the density", "program": "our DFT code", "known_error": "In our tests on over 100 crystals, our DFT code's and VASP's mean charges of an element differed by 0.01 e in the median, and by about 0.3 e at most, in perchlorates, where our DFT code's match a calculation with all the electrons."}, "notes": ["Sites are numbered by element in the order of the structure's list, and are given only where an element's atoms differ by 0.05 e or more.", "A Bader charge is not an oxidation state: in a salt it's usually smaller, and in an alloy it also counts how the atoms share the space.", "Our own script averages the atoms' charges, and gives any maximum of the density on a bond between two like atoms of a non-metal or metalloid to those atoms.", "The remaining notes are on the crystal's structure and ground state.", "In a crystal of molecules, the gap in r²SCAN+rVV10 was typically 35 to 45% narrower than by G₀W₀ in our tests."], "values": {"mean_charges_e": {"C": 0.18, "H": 0.13, "O": -1.19, "N": -1.23}, "charges_of_unlike_sites_e": {"C1": -0.02, "C2": -0.02, "C3": -0.03, "C4": -0.02, "C5": -0.03, "C6": -0.01, "C7": -0.02, "C8": -0.03, "C9": -0.01, "C10": -0.04, "C11": -0.04, "C12": 0.02, "C13": 1.07, "C14": 0.35, "C15": -0.02, "C16": 0.0, "C17": 1.44, "C18": 0.84, "C19": -0.05, "H1": 0.08, "H2": 0.06, "H3": 0.08, "H4": 0.07, "H5": 0.08, "H6": 0.08, "H7": 0.09, "H8": 0.63, "H9": 0.04, "H10": 0.09, "H11": 0.13, "O1": -1.16, "O2": -1.18, "O3": -1.25}, "mean_basin_volumes_Å3": {"C": 9.9, "H": 6.1, "O": 17.4, "N": 10.9}}, "structure": {"cell": {"a": 7.094, "b": 9.607, "c": 10.305, "alpha": 70.12, "beta": 83.72, "gamma": 77.84}, "sites": [["C", "2i", 0.0638, 0.4459, 0.2974], ["C", "2i", 0.1271, 0.4692, 0.1604], ["C", "2i", 0.1581, 0.1008, 0.0782], ["C", "2i", 0.1697, 0.9626, 0.3269], ["C", "2i", 0.1766, 0.3442, 0.405], ["C", "2i", 0.1965, 0.106, 0.944], ["C", "2i", 0.2118, 0.9653, 0.1892], ["C", "2i", 0.2167, 0.832, 0.4354], ["C", "2i", 0.2897, 0.9735, 0.9179], ["C", "2i", 0.3044, 0.3867, 0.1349], ["C", "2i", 0.3058, 0.6976, 0.4102], ["C", "2i", 0.3069, 0.8285, 0.1641], ["C", "2i", 0.3344, 0.9514, 0.7845], ["C", "2i", 0.3442, 0.8386, 0.0239], ["C", "2i", 0.3502, 0.6952, 0.2777], ["C", "2i", 0.3571, 0.2649, 0.3789], ["C", "2i", 0.3933, 0.3732, 0.0027], ["C", "2i", 0.3972, 0.779, 0.8168], ["C", "2i", 0.4178, 0.2872, 0.2424], ["H", "2i", 0.0396, 0.5476, 0.0768], ["H", "2i", 0.0756, 0.4933, 0.6796], ["H", "2i", 0.0801, 0.1982, 0.1041], ["H", "2i", 0.0987, 0.0662, 0.3452], ["H", "2i", 0.1228, 0.3241, 0.5112], ["H", "2i", 0.156, 0.208, 0.8579], ["H", "2i", 0.186, 0.8317, 0.5409], ["H", "2i", 0.257, 0.6244, 0.8189], ["H", "2i", 0.3401, 0.5946, 0.4967], ["H", "2i", 0.4193, 0.5919, 0.2589], ["H", "2i", 0.4418, 0.1851, 0.463], ["O", "2i", 0.2344, 0.7352, 0.7878], ["O", "2i", 0.3126, 0.042, 0.6696], ["O", "2i", 0.3242, 0.4304, 0.8882], ["N", "2i", 0.4308, 0.7241, 0.9677]], "relaxed_in": "r²SCAN+rVV10", "starting_structure": "a measured one from the Crystallography Open Database"}, "ground_state": {"method": "r²SCAN+rVV10", "program": "our DFT code", "energy_above_hull_meV_per_atom": 221, "magnetic_order": "none"}, "notes_on_the_results": {"notes": ["The remaining notes are on the crystal's structure and ground state.", "Its volume ends 6% smaller than in the measured structure from which it began. The calculation leaves out thermal and zero-point expansion."]}, "run_times": {"this_property": ["Our DFT code, r²SCAN+rVV10 single point with Bader charges (68 atoms, 60 k-points): 57 s on 16 vCPUs (Intel Xeon)."]}}